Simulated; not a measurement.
{"formula": "Tl2BiGaO4", "space_group": "Pmn2_1", "property": "spin–orbit splittings at the band edges", "method": {"name": "r²SCAN with spin–orbit coupling", "program": "dft", "known_error": "In our tests on 11 semiconductors with no atom heavier than tellurium, r²SCAN's split-off energies were typically 5% under the measured ones (in Carrier and Wei, arXiv:cond-mat/0403409), while its gaps are usually too narrow, and its spin splittings have had only one test against measurement (Sakano et al., arXiv:1205.3005)."}, "notes": ["The bands, and so the gap, were made self-consistent with spin–orbit coupling, with no atom moved.", "Coordinates of k are in the reciprocal axes of the conventional cell.", "The remaining notes are on the crystal's structure and ground state.", "The gap in r²SCAN+rVV10 is typically 20 to 30% too narrow, by our tests.", "With spin–orbit coupling a gap in r²SCAN+rVV10 is usually too narrow, so it needn't be nearer the real one than the gap without."], "values": {"r²SCAN_gap_without_the_coupling_eV": 1.78, "r²SCAN_gap_with_the_coupling_eV": 1.67, "valence_top_at": "zone-boundary point k = (0, 0.5, 0)", "conduction_bottom_at": "near k = (0, 0.42, 0.46)", "valence_spin_splitting_meV": 0, "valence_spin_splitting_coefficient_α_eV_Å": 0.11, "conduction_spin_splitting_meV": 4}, "structure": {"cell": {"a": 7.617, "b": 7.716, "c": 5.149}, "sites": [["Tl", "4b", 0.2141, 0.1731, 0], ["Bi", "2a", 0, 0.6868, 0.0048], ["Ga", "2a", 0, 0.4096, 0.4824], ["O", "2a", 0, 0.4255, 0.1155], ["O", "2a", 0, 0.6424, 0.5937], ["O", "4b", 0.2038, 0.3045, 0.5761]], "relaxed_in": "r²SCAN+rVV10", "starting_structure": "a calculated one from the Alexandria database"}, "ground_state": {"method": "r²SCAN+rVV10", "program": "dft", "energy_above_hull_meV_per_atom": 76, "magnetic_order": "none"}, "notes_on_the_results": {"notes": ["Without the coupling, neither edge is a threefold level that lies clear of the other bands, so no split-off energy is given.", "Spins at the valence edge: the band's two branches lie within 1 meV of each other. Near the zone-boundary point k = (0, 0.5, 0) they part by 2αk, with a linear coefficient α of 0.11 eV Å along [1 0 0] and next to nothing across it. The spins keep mostly to one axis, along [0 1 0]. Their component along it makes up 96% of their squared length, with each direction of k weighted by its splitting squared. Rashba's pattern makes up 70% of the spins' squared length, with the same weights.", "Spins at the conduction edge: the band's two branches lie 4.0 meV apart. The edge lies 0.085 Å⁻¹ from the zone-boundary point k = (0, 0.5, 0.5), where time reversal makes them meet, and 4.3 meV lower than the band there. That is more than the splitting, so the edge has been moved by something else, and no linear coefficient describes it."]}, "run_times": {"this_property": ["r²SCAN single point, 2 runs (16 atoms): 16 s (45 k-points) and 39 s (128 k-points) on 4 vCPUs (Intel Xeon).", "r²SCAN single point with band energies (16 atoms, 45 k-points, bands at 72 k-points): 19 s on 16 vCPUs (Intel Xeon).", "r²SCAN single point with band energies (16 atoms, 45 k-points, bands at 18 k-points): 24 s on 4 vCPUs (Intel Xeon).", "r²SCAN+SOC single point with band energies (16 atoms, 45 k-points, with a search for the band edges over many further k-points): 32 s on 16 vCPUs (AMD EPYC).", "Together these used 19 vCPU-minutes."]}}